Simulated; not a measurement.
{"formula": "CaNb2Ga4", "space_group": "I4/mmm", "property": "electric field gradients and quadrupole couplings", "method": {"name": "r²SCAN", "program": "dft", "known_error": "In our tests on 74 crystals, 83 quadrupole couplings of various elements lay typically 10% from the measured ones, and within 25% four times in five, though small ones can be far off."}, "notes": ["The gradients are for atoms at rest. Vzz is the tensor's principal value of largest size. A coupling is the size of eQVzz/h, for the isotope's tabulated quadrupole moment Q (Stone, IAEA, INDC(NDS)-0833, 2021)."], "caution": "Some of these results are doubtful; see the notes after them.", "structure": {"cell": {"a": 6.816, "c": 5.498}, "sites": [["Ca", "2a", 0, 0, 0], ["Nb", "4d", 0, 0.5, 0.25], ["Ga", "8h", 0.3003, 0.3003, 0]], "relaxed_in": "r²SCAN", "starting_structure": "a calculated one from the Alexandria database"}, "values": {"sites": {"Ca": {"Vzz_1e21_V_per_m2": 2.64, "asymmetry": 0.0, "isotope": "43Ca", "quadrupole_coupling_size_MHz": 2.6, "highest_NQR_line_MHz": 0.558}, "Nb": {"Vzz_1e21_V_per_m2": -9.75, "asymmetry": 0.0, "isotope": "93Nb", "quadrupole_coupling_size_MHz": 75.4, "highest_NQR_line_MHz": 12.6}, "Ga": {"Vzz_1e21_V_per_m2": -9.86, "asymmetry": 0.37, "Vzz_axis": "at right angles to c", "isotope": "69Ga", "quadrupole_coupling_size_MHz": 40.8, "highest_NQR_line_MHz": 20.8}}}, "ground_state": {"method": "r²SCAN", "program": "dft", "energy_above_hull_meV_per_atom": 92, "magnetic_order": "none"}, "notes_on_the_results": {"notes": ["By Löwdin's projections, Ga's p orbital along the axis of Vzz holds 0.87 electrons, and the two across it 0.70 each on average. These counts move charge from anions to cations, so they compare only between sites with like neighbours, and to about 0.03 electron. In our tests an imbalance of under 0.2 electron followed the gradient poorly.", "At Ca and Nb, a coarser mesh of k-points may change the gradient by up to a quarter, or by 0.04 × 10²¹ V/m² where it is small."]}, "run_times": {"this_property": ["r²SCAN single point with electric field gradients (7 atoms, 15×15×15 k-mesh): 11 s on 16 vCPUs (AMD EPYC).", "r²SCAN single point with electric field gradients (7 atoms, 1,536 k-points): 21 s on 4 vCPUs (AMD EPYC).", "r²SCAN single point (7 atoms, 720 k-points): 15 s on 4 vCPUs (AMD EPYC).", "Together these used 5.3 vCPU-minutes."]}}